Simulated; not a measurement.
{"formula": "BaPtIn5", "space_group": "P4/mmm", "property": "orbital make-up of the electronic states", "method": {"name": "r²SCAN, with Löwdin's projections of the states", "program": "our DFT code", "known_error": "In our tests on 61 crystals, our DFT code and VASP agreed within 0.05 eV on a centre and 1 point on a share nine times in ten, but another choice of orbitals often changes a share by 10 to 60% of itself, and typically moves a centre by 0.1 eV, or by 0.3 for an early metal's d and 0.7 for a metal's p."}, "notes": ["Our DFT code projects the states on free atoms' orbitals, made orthogonal by Löwdin's method, and our own script averages over energy, so counts and shares are approximate.", "A shell's centre is the mean energy of the middle 80% of its filled states, over all its element's atoms, and its marks are the means around their 10% and 90% points. Its count includes its share of the bonds, so a formally empty shell has one too.", "Energies are from the Fermi level, and states are counted down to −12 eV, or −17 for Ba 5p, In 5s and In 5p. A shell may have gaps between its marks, so its centre is a mean and needn't be a level. Weight in a distant band can pull a mark far out, and the centre too.", "Densities of states are of both spins, and are converged to about 5%, except beside narrow peaks and in dips. Those at the Fermi level are averaged over about 0.1 eV, so beside a steep edge they take in its tail.", "The rest of the states lies in shells that aren't named, such as most elements' outer s, or in no orbital, as between the atoms. Most metals' empty p shells aren't projected on, so their neighbours' counts and shares take in part of that weight.", "The empty d shell of Ba is projected on for the shares, and not for the counts.", "The d shell of Ba is wide enough to take in part of the neighbours' states, so its weight at the Fermi level can be too high.", "These states are calculated without spin–orbit coupling, which would split Ba 5p, In 5p and Pt 5d."], "values": {"filled_shells": {"Ba 5p": {"electrons_per_atom": 5.9, "centre_eV": -13.35, "lower_mark_eV": -13.6, "upper_mark_eV": -11.6}, "Pt 5d": {"electrons_per_atom": 9.0, "centre_eV": -3.48, "lower_mark_eV": -4.9, "upper_mark_eV": -2.1}, "In 5s": {"electrons_per_atom": 1.3, "centre_eV": -5.16, "lower_mark_eV": -7.9, "upper_mark_eV": -1.6}, "In 5p": {"electrons_per_atom": 2.0, "centre_eV": -2.87, "lower_mark_eV": -7.8, "upper_mark_eV": -0.5}}, "states_at_the_fermi_level_per_eV_per_atom": 0.35, "mean_states_per_eV_per_atom_in_ranges_from_the_fermi_level": {"−1.5 to 0 eV": 0.47, "−0.3 to 0 eV": 0.36, "0 to 0.3 eV": 0.34, "0 to 1.5 eV": 0.4}, "shares_at_the_fermi_level_percent": {"In 5p": 58, "Ba 5d": 15, "In 5s": 14, "Pt 5d": 7, "the rest": 5}, "states_at_the_fermi_level_per_eV_per_atom_of_its_element": {"Ba 5d": 0.38, "Pt 5d": 0.18, "In 5s": 0.068, "In 5p": 0.29}}, "structure": {"cell": {"a": 4.852, "c": 7.828}, "sites": [["Ba", "1a", 0, 0, 0], ["Pt", "1b", 0, 0, 0.5], ["In", "1c", 0.5, 0.5, 0], ["In", "4i", 0, 0.5, 0.3102]], "relaxed_in": "r²SCAN", "starting_structure": "a calculated one from the Alexandria database"}, "ground_state": {"method": "r²SCAN", "program": "our DFT code", "energy_above_hull_meV_per_atom": 106, "magnetic_order": "none"}, "notes_on_the_results": {"notes": ["Within 1.5 eV of the Fermi level the density of states, per eV and atom and averaged over about 0.1 eV, is highest (0.62) at −0.95 eV. Within 1.5 eV of the Fermi level it is lowest (0.31) at +1.30 eV."]}, "run_times": {"this_property": ["Our DFT code, r²SCAN single point with density of states, 2 runs (7 atoms, 320 k-points, 1,764-point k-mesh for the density of states): 13 s each on 16 vCPUs (AMD EPYC).", "Of these, the runs added for the analysis of the shells (methods run: r²SCAN) used 3.5 vCPU-minutes.", "Of these, the runs added for the analysis of the Fermi level (methods run: r²SCAN) used 3.5 vCPU-minutes.", "A calculation may also rest on runs that weren't added for it."]}}